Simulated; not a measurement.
{"formula": "SrAg2F11", "space_group": "I4/mcm", "property": "magnetic ground state among collinear orders", "method": {"name": "r²SCAN", "program": "dft", "known_error": "On insulators without a U in our tests, it told rightly whether a magnet has a net moment or is an antiferromagnet in 124 of 135, missed measured ordered moments by 0.4 μB on average, and gave an order to 9 of 22 that really have none. Its competing phases and elements may have used any of our builds. Put on one zero, their energies agreed within 0.13 meV per atom in nine of ten, but about one magnetic run in fifty ended in another state."}, "notes": ["The moments are spins alone, and a site's is that within a sphere whose radius is about 0.4 of its atom's shortest bond.", "A label such as F1 counts that element's sites, in the structure's order.", "Where the moments lie on non-metals, the gap in r²SCAN can be far narrower than a hybrid functional's."], "caution": "Some of these results are doubtful; see the notes after them.", "values": {"magnetic_order": "antiferromagnetic", "kind_of_order_is_decided_in_this_method": true, "net_moment_μB_per_formula_unit": 0.0, "site_moments_μB": {"Ag": [0.14, -0.14], "F1": [0.13, -0.13], "F2": [0.31, -0.31]}, "list_of_orders": [{"order": "the ground state's order (spins opposed in all of the F2–F2 pairs at 4.68 Å and none at 5.49 Å)", "energy_meV_per_magnetic_atom": -2.7}, {"order": "spins opposed in all of the F2–F2 pairs at 4.68 Å and all at 5.49 Å", "energy_meV_per_magnetic_atom": -2.0}, {"order": "spins opposed in none of the F2–F2 pairs at 4.68 Å and all at 5.49 Å", "energy_meV_per_magnetic_atom": -0.6}, {"order": "parallel spins", "energy_meV_per_magnetic_atom": 0}]}, "structure": {"cell": {"a": 9.076, "c": 10.509}, "sites": [["Ag", "8h", 0.1614, 0.6614, 0], ["Sr", "4a", 0, 0, 0.25], ["F", "4d", 0, 0.5, 0], ["F", "8h", 0.3122, 0.8122, 0], ["F", "32m", 0.0598, 0.2314, 0.3709]], "relaxed_in": "r²SCAN", "starting_structure": "a calculated one from the Alexandria database"}, "ground_state": {"method": "r²SCAN", "program": "dft", "energy_above_hull_meV_per_atom": 37}, "notes_on_the_results": {"notes": ["By their coarse meshes of k-points, the list's energies can be several meV off.", "Spins are opposed in all of the F2–F2 pairs at 4.68 Å and in none at 4.82 Å.", "This is the lowest state found from eight collinear starts. The list's distances and energies, per magnetic atom, are from rougher runs with fewer k-points, on the structure relaxed from parallel spins. With the full k-points, and relaxed only where that promised a gain, this state lies 2.5 meV per magnetic atom below parallel spins. Relaxing this order promised next to no gain, so its structure is the one to which the parallel start relaxed. The list leaves out the state without moments, which lies at +99. The atoms that count as magnetic here are 2/11 of the F."]}}